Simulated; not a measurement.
{"material": "amorphous SiO₂/largely crystalline HfO₂ with an oxide layer of 75% Sc and 25% Sm", "family": "dipole layers between amorphous silica and largely crystalline hafnia", "design": {"dopant": "Sm", "codopant": "Sc", "share": 75}, "added_cations_1e14_per_cm2": {"Sc": 5.44, "Sm": 1.81}, "method": "Learned potentials made this structure. NEP89 quenched the two films, and PET-MAD relaxed them, and then, with every mass set to 25 u, melted the middle of the stack at 5000 K, held it at 3200 K for 4.5 ps, cooled it to 1400 K in 9 ps and then to 100 K, and relaxed it. r²SCAN in our DFT code at 500 eV (PAW, Γ point, dipole correction) then relaxed it for up to 12 steps, towards 0.12 eV/Å. Atoms tagged 0 stayed where the potentials put them, and those tagged 2 moved as one body. The undoped stacks' and crystalline oxides' values were calculated beforehand in our DFT code, with the same PAW files. A threshold shift is the vacuum step of a blank, which is the same stack with a layer of HfO₂, less this stack's. The learned potential is poor for open 4f shells, so it melted Y in place of Sm, and only the DFT relaxation tells the two apart. There Sm is trivalent, with its 4f electrons held in the core, so their levels are left out of the gap.", "check_against_measurements": "This method missed its check: for six elements, differences between mean shifts were 0.32 V off, where 0.25 was allowed and predicting no change gives 0.44. That supports a large change's direction, and not its size. The other quantities are unchecked. Measured with Sc alone, in other stacks: −0.05 V for a whole film of its oxide, with fixed charge taken out (Adachi et al., ECS Transactions 11(4), 157, 2007). No measured shift was compared for Sm.", "limits": "There is no silicon channel, gate metal or fixed charge, and the layer was put at the interface by hand. The potentials have no explicit long-range electrostatics. PET-MAD's energies favour large dipoles more than r²SCAN's do, so it probably exaggerates differences between layers. The slab's free faces can set its gap. The melt's height is fixed by an assumed volume for each oxide, which the added thickness mostly repeats.", "note": "This is one small glass. Its step scatters from glass to glass by 0.6 to 1.2 V, depending on the layer, so only the mean of many is a prediction. A state's shares are as our DFT code divides it among the atoms, and another division would give other shares.", "caution": "Some of these results are doubtful; see the notes after them.", "zero_of_the_shifts": "The blank only adds HfO₂ to HfO₂, which should shift nothing, yet its vacuum step lies 0.26 ± 0.05 V from that of the stack with no layer, for an unknown cause. So the zero of these shifts is unsure by about that much, and those from the blank were mostly more negative than the measured ones. This layer's mean shift is negative from the blank and positive from the stack with no layer, so the calculation doesn't show which way it moves a threshold.", "threshold_shift_of_all_cells_V": {"mean": -0.193, "standard_error": 0.064, "cells": 128, "mean_from_the_stack_with_no_layer": 0.072}, "r2SCAN": {"vacuum_step_hafnia_less_silica_eV": -0.972, "slab_gap_eV": 4.185, "highest_filled_state_shares": {"Si": 0.0, "O": 0.93, "Hf": 0.02, "Sc": 0.05, "Sm": 0.0}, "lowest_empty_state_shares": {"Si": 0.0, "O": 0.39, "Hf": 0.61, "Sc": 0.0, "Sm": 0.0}, "threshold_shift_V": -0.806, "largest_force_left_eV_per_angstrom": 0.052, "dopants": {"Sc": {"effective_coordination_number": 4.28, "oxygen_bond_angstrom": 2.032, "share_of_its_oxygens_on_Si": 0.59, "share_of_its_oxygens_on_Hf": 0.41}, "Sm": {"effective_coordination_number": 5.01, "oxygen_bond_angstrom": 2.292, "share_of_its_oxygens_on_Si": 0.67, "share_of_its_oxygens_on_Hf": 0.33}}, "Si_O_Si_bridges": 40, "oxygens_on_one_Si": 16, "O_O_bonds": 0}, "structure_from_the_learned_potentials": {"cell_angstrom": [10.5, 10.5, 29.0], "elements": "Si O O Si O O O O O O O O O O Si O O O O Si O Si O Si O O O Si O O Si O Si Si O O O O O Si O O Si Si Si Si Si O O O O O O Si Si O O O Si Si Si Si O O O O O O Si Si O O O O O Hf O O Hf Hf O O O Hf Hf O Hf O Hf O O Hf O O O O O O O O O O Hf Hf O Hf O Hf Hf Hf O O Hf O O O O O O O O Hf O O O O O O Hf O O Hf O Hf Hf O Hf O Hf Hf Hf O O O O Sc O Sc O Sc O O Sc Sc O O O Sm O Sm O O Sc O", "tags": "01100000110010110111111101010010011001101110101111100110110000110000011012222112121222122211122222122121112111112111221112112121122211112221212211111111111111111111", "positions_angstrom": [[5.218, 5.362, 8.019], [0.766, 8.023, 9.936], [8.813, 3.505, 9.4], [4.324, 3.213, 6.13], [1.137, 1.319, 5.946], [6.629, 0.207, 6.149], [0.399, 10.289, 8.1], [4.559, 6.758, 7.46], [7.621, 3.23, 12.306], [2.41, 0.335, 12.481], [2.836, 3.386, 5.488], [2.194, 7.564, 6.676], [0.439, 0.145, 10.783], [7.838, 1.337, 8.266], [2.02, 3.295, 9.374], [9.509, 5.973, 10.106], [4.456, 1.588, 6.259], [9.056, 9.486, 9.726], [3.055, 7.812, 15.2], [9.745, 3.973, 14.888], [5.412, 5.346, 9.596], [4.25, 9.946, 9.467], [3.105, 0.481, 9.966], [7.055, 2.633, 15.332], [0.028, 6.51, 5.528], [9.049, 0.043, 12.614], [10.154, 7.907, 7.681], [8.353, 7.728, 12.86], [5.563, 3.87, 5.254], [4.366, 4.037, 7.553], [1.911, 0.756, 11.045], [4.326, 9.26, 6.308], [7.028, 4.199, 5.956], [9.788, 4.763, 9.104], [7.734, 6.305, 13.154], [3.38, 8.829, 8.672], [7.637, 2.713, 6.164], [5.065, 9.29, 10.734], [7.692, 1.271, 14.71], [1.472, 2.885, 6.225], [5.092, 4.319, 11.965], [4.781, 8.341, 13.352], [4.615, 7.494, 14.784], [0.607, 7.782, 6.358], [10.484, 6.987, 10.942], [0.201, 0.11, 6.479], [9.344, 10.482, 11.011], [9.411, 8.11, 14.083], [1.551, 2.351, 10.663], [8.061, 3.909, 14.961], [7.143, 8.768, 12.444], [1.792, 2.91, 7.816], [9.182, 0.542, 6.168], [5.071, 3.968, 10.421], [7.723, 2.313, 9.552], [9.522, 5.233, 7.577], [6.806, 2.564, 16.886], [0.877, 4.46, 9.538], [10.381, 8.952, 8.913], [7.81, 1.194, 6.664], [5.103, 0.162, 6.7], [3.623, 8.076, 7.247], [3.5, 3.654, 9.942], [8.269, 1.244, 10.684], [5.194, 0.178, 8.308], [0.514, 9.245, 5.644], [6.644, 5.122, 7.251], [0.252, 3.848, 5.752], [9.777, 5.136, 5.99], [5.608, 9.263, 12.303], [10.286, 3.292, 16.245], [8.309, 4.967, 5.268], [3.644, 0.251, 15.451], [5.255, 8.659, 21.921], [5.256, 5.94, 21.737], [1.758, 7.195, 23.318], [1.757, 5.941, 21.737], [5.039, 5.93, 14.541], [8.844, 6.304, 19.506], [5.253, 1.939, 23.31], [6.987, 9.914, 20.125], [3.503, 0.646, 23.675], [3.522, 9.987, 20.168], [7.004, 9.777, 22.207], [0.005, 4.532, 22.224], [1.752, 3.414, 21.928], [3.867, 4.198, 14.657], [7.002, 3.086, 23.744], [8.752, 1.939, 23.312], [8.755, 3.418, 21.931], [10.316, 10.235, 16.101], [3.284, 3.575, 18.326], [1.419, 2.407, 18.715], [7.004, 8.341, 23.74], [1.748, 0.691, 21.723], [8.759, 5.946, 21.743], [8.752, 0.692, 21.724], [1.757, 8.661, 21.92], [0.179, 7.443, 19.444], [0.003, 3.086, 23.746], [5.253, 0.688, 21.722], [5.278, 9.982, 17.903], [3.505, 4.529, 22.217], [1.942, 0.589, 19.487], [10.411, 4.894, 20.024], [5.137, 6.038, 19.619], [3.506, 8.343, 23.739], [1.772, 6.25, 19.633], [7.174, 3.57, 18.549], [0.006, 3.737, 18.141], [8.705, 4.99, 17.956], [3.395, 4.696, 20.131], [5.256, 7.193, 23.319], [3.443, 3.522, 16.394], [6.55, 7.25, 18.952], [3.785, 1.778, 19.067], [7.002, 0.645, 23.679], [3.508, 5.898, 23.692], [8.733, 7.634, 17.916], [6.718, 1.942, 19.624], [3.086, 2.85, 13.415], [3.506, 9.778, 22.203], [7.128, 4.932, 20.125], [1.703, 4.975, 18.073], [7.006, 5.898, 23.697], [3.512, 7.111, 19.176], [8.756, 8.664, 21.929], [10.48, 10.369, 19.834], [8.539, 0.742, 19.614], [5.255, 3.413, 21.925], [0.013, 5.899, 23.7], [1.752, 1.939, 23.311], [9.046, 2.539, 18.89], [5.246, 0.497, 19.614], [6.88, 8.754, 17.589], [7.784, 8.694, 15.805], [0.007, 9.78, 22.205], [0.0, 0.644, 23.68], [8.758, 7.196, 23.325], [10.392, 9.11, 17.716], [7.005, 4.532, 22.222], [5.571, 0.347, 12.741], [3.503, 3.087, 23.74], [0.01, 8.342, 23.739], [0.914, 6.279, 12.044], [3.596, 9.363, 16.689], [8.449, 10.141, 17.99], [3.794, 1.002, 13.711], [5.311, 8.108, 16.142], [7.419, 1.414, 12.658], [0.322, 7.624, 16.399], [6.193, 2.833, 9.89], [6.702, 4.635, 13.181], [8.946, 10.066, 14.831], [5.727, 3.066, 14.468], [1.882, 9.782, 17.971], [2.281, 5.244, 14.103], [1.151, 7.058, 14.357], [10.036, 5.568, 14.94], [1.442, 4.051, 12.469], [5.254, 4.459, 18.336], [10.329, 3.326, 13.55], [8.998, 6.991, 15.951], [9.385, 7.916, 11.647]]}, "structure_after_r2SCAN": {"cell_angstrom": [10.5, 10.5, 29.0], "elements": "Si O O Si O O O O O O O O O O Si O O O O Si O Si O Si O O O Si O O Si O Si Si O O O O O Si O O Si Si Si Si Si O O O O O O Si Si O O O Si Si Si Si O O O O O O Si Si O O O O O Hf O O Hf Hf O O O Hf Hf O Hf O Hf O O Hf O O O O O O O O O O Hf Hf O Hf O Hf Hf Hf O O Hf O O O O O O O O Hf O O O O O O Hf O O Hf O Hf Hf O Hf O Hf Hf Hf O O O O Sc O Sc O Sc O O Sc Sc O O O Sm O Sm O O Sc O", "tags": "01100000110010110111111101010010011001101110101111100110110000110000011012222112121222122211122222122121112111112111221112112121122211112221212211111111111111111111", "positions_angstrom": [[5.218, 5.362, 8.019], [0.716, 8.04, 9.973], [8.76, 3.543, 9.391], [4.324, 3.213, 6.13], [1.137, 1.319, 5.946], [6.629, 0.207, 6.149], [0.399, 10.289, 8.1], [4.559, 6.758, 7.46], [7.497, 3.366, 12.265], [2.449, 0.48, 12.457], [2.836, 3.386, 5.488], [2.194, 7.564, 6.676], [0.421, 0.158, 10.838], [7.838, 1.337, 8.266], [1.974, 3.326, 9.367], [9.435, 6.012, 10.098], [4.456, 1.588, 6.259], [9.054, 9.537, 9.712], [2.903, 8.028, 15.271], [9.501, 4.193, 14.955], [5.401, 5.354, 9.594], [4.205, 9.985, 9.456], [3.03, 0.515, 9.893], [6.849, 2.829, 15.327], [0.028, 6.51, 5.528], [8.988, 0.146, 12.608], [10.154, 7.907, 7.681], [8.186, 7.856, 12.85], [5.563, 3.87, 5.254], [4.366, 4.037, 7.553], [1.889, 0.808, 11.022], [4.326, 9.26, 6.308], [7.028, 4.199, 5.956], [9.744, 4.794, 9.112], [7.518, 6.451, 13.101], [3.38, 8.829, 8.672], [7.637, 2.713, 6.164], [4.961, 9.382, 10.772], [7.516, 1.484, 14.697], [1.472, 2.885, 6.225], [4.965, 4.351, 11.939], [4.687, 8.548, 13.442], [4.461, 7.704, 14.869], [0.607, 7.782, 6.358], [10.361, 7.046, 10.96], [0.201, 0.11, 6.479], [9.313, 10.537, 11.009], [9.172, 8.265, 14.104], [1.483, 2.376, 10.626], [7.818, 4.12, 14.933], [7.03, 8.94, 12.42], [1.792, 2.91, 7.816], [9.182, 0.542, 6.168], [5.015, 3.981, 10.405], [7.68, 2.342, 9.529], [9.522, 5.233, 7.577], [6.586, 2.851, 16.884], [0.829, 4.493, 9.529], [10.381, 8.952, 8.913], [7.81, 1.194, 6.664], [5.103, 0.162, 6.7], [3.623, 8.076, 7.247], [3.459, 3.668, 9.903], [8.242, 1.306, 10.676], [5.194, 0.178, 8.308], [0.514, 9.245, 5.644], [6.644, 5.122, 7.251], [0.252, 3.848, 5.752], [9.777, 5.136, 5.99], [5.491, 9.428, 12.339], [9.966, 3.533, 16.346], [8.309, 4.967, 5.268], [3.5, 0.408, 15.471], [4.914, 9.105, 21.919], [4.915, 6.386, 21.735], [1.417, 7.64, 23.316], [1.416, 6.387, 21.735], [4.854, 6.136, 14.604], [8.492, 6.691, 19.515], [4.912, 2.385, 23.308], [6.671, 10.315, 20.123], [3.162, 1.092, 23.673], [3.194, 10.376, 20.171], [6.663, 10.223, 22.205], [-0.336, 4.978, 22.222], [1.411, 3.86, 21.926], [3.68, 4.404, 14.728], [6.66, 3.532, 23.742], [8.411, 2.385, 23.311], [8.414, 3.863, 21.93], [10.105, 10.491, 16.047], [2.956, 3.947, 18.365], [1.103, 2.805, 18.778], [6.663, 8.787, 23.739], [1.407, 1.137, 21.722], [8.418, 6.391, 21.741], [8.41, 1.138, 21.722], [1.416, 9.107, 21.918], [-0.135, 7.835, 19.448], [-0.338, 3.532, 23.744], [4.912, 1.134, 21.721], [4.991, 10.288, 17.921], [3.164, 4.975, 22.215], [1.618, 0.966, 19.488], [10.081, 5.306, 20.035], [4.824, 6.438, 19.606], [3.165, 8.789, 23.737], [1.456, 6.653, 19.614], [6.839, 3.937, 18.533], [-0.32, 4.112, 18.204], [8.378, 5.378, 17.94], [3.075, 5.126, 20.132], [4.915, 7.639, 23.318], [3.186, 3.786, 16.458], [6.304, 7.628, 19.036], [3.462, 2.144, 19.062], [6.66, 1.09, 23.678], [3.167, 6.344, 23.69], [8.439, 7.997, 17.931], [6.374, 2.314, 19.588], [2.944, 3.011, 13.509], [3.165, 10.223, 22.201], [6.8, 5.3, 20.122], [1.38, 5.346, 18.078], [6.665, 6.344, 23.695], [3.203, 7.506, 19.105], [8.415, 9.11, 21.927], [10.156, 10.764, 19.851], [8.219, 1.122, 19.604], [4.914, 3.859, 21.923], [-0.328, 6.344, 23.698], [1.41, 2.385, 23.309], [8.715, 2.95, 18.97], [4.917, 0.859, 19.601], [6.632, 9.097, 17.594], [7.559, 8.981, 15.809], [-0.334, 10.225, 22.203], [-0.341, 1.09, 23.678], [8.417, 7.642, 23.323], [10.113, 9.46, 17.717], [6.664, 4.977, 22.22], [5.488, 0.518, 12.735], [3.162, 3.533, 23.739], [-0.331, 8.788, 23.737], [0.779, 6.374, 12.075], [3.346, 9.579, 16.77], [8.183, 10.518, 17.972], [3.746, 1.212, 13.77], [5.13, 8.298, 16.247], [7.349, 1.549, 12.618], [0.053, 7.902, 16.47], [6.142, 2.837, 9.868], [6.544, 4.752, 13.154], [8.747, 10.257, 14.787], [5.511, 3.219, 14.461], [1.584, 10.143, 17.985], [2.095, 5.405, 14.156], [0.956, 7.278, 14.389], [9.784, 5.785, 15.013], [1.264, 4.128, 12.485], [4.934, 4.85, 18.336], [10.114, 3.486, 13.666], [8.751, 7.246, 16.02], [9.257, 7.981, 11.653]]}, "notes_on_the_results": {"known_limit": "Where our DFT code holds a lanthanide's 4f shell in the core, it uses pslibrary's PAW files with an added f projector. That projector was set by agreement with VASP, so a repeat in VASP isn't wholly independent. "}, "run_times": ["melt and quench of 2 cells with the learned potential PET-MAD, 64 runs (164 atoms): 2,531 to 5,647 s each on 4 vCPUs (AMD EPYC, Intel Xeon).", "r²SCAN relaxation in our DFT code, 128 runs (164 atoms): 131 to 772 s each on 16 vCPUs (AMD EPYC, Intel Xeon).", "HSE06 single point in our DFT code, 4 runs (164 atoms): 539 to 1,003 s each on 16 vCPUs (AMD EPYC, Intel Xeon)."]}